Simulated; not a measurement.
{"formula": "LaCuO2", "space_group": "R-3m", "property": "self-trapping of a carrier as a small polaron", "of": {"carrier": "electron"}, "method": {"name": "r²SCAN supercell at one k-point, searched from several distortions in PBEsol, with the carrier's self-interaction avoided by taking its energy from an orbital of the distorted, neutral cell and its forces from a run with a twentieth of it, and corrected for the cell's size", "program": "VASP 6.6.1, with our DFT code for the permittivities, and pydefect 0.10.1 for the correction", "known_error": "In 34 cases in oxides and halides, of which only three were free holes, it agreed with measurement on whether a carrier traps itself."}, "notes": ["The remaining notes are on the crystal's structure and ground state.", "r²SCAN binds monovalent Cu in oxides too weakly against divalent Cu and the metal, by about 0.1 eV for each Cu atom in our test against measurement. So it makes Cu₂O unstable against CuO and Cu, though the real one is stable.", "r²SCAN puts Cu's and Ag's filled d levels too high, so such a compound's gap is typically 0.8 to 1.5 eV too narrow, and can close."], "caution": "Some of these results are doubtful; see the notes after them.", "structure": {"cell": {"a": 3.853, "c": 16.889}, "sites": [["La", "3a", 0, 0, 0], ["Cu", "3b", 0, 0, 0.5], ["O", "6c", 0, 0, 0.3937]], "relaxed_in": "r²SCAN", "starting_structure": "a measured one from the Crystallography Open Database"}, "values": {"trapping_energy_eV": null}, "ground_state": {"method": "r²SCAN", "program": "our DFT code", "energy_above_hull_meV_per_atom": 19, "magnetic_order": "none"}, "notes_on_the_results": {"notes": ["The supercell has 48 atoms, and its images lie 9.8 Å apart. In that cell, at one mean-value k-point, away from Γ, VASP relaxed three starting distortions with PBEsol, in which none bound the electron, and then the likeliest of them with r²SCAN. In r²SCAN, at that k-point, the undistorted cell's lowest empty orbital is 48% on La, 26% on O and 26% on Cu, counting only what lies within spheres about the atoms, which would miss much of it if it is s-like. The electron's level is the energy of the lowest empty orbital of the distorted, neutral cell.", "The numbers below aren't settled, and the electron may not be trapped at all, since it is spread over many atoms, and bound only by the correction for the cell's size.", "The electron traps itself, and gains 0.28 eV over a free one at the conduction-band bottom. Its level lies 2.02 eV below that edge, and the distortion costs 1.74 eV of that. But little of this electron lies on any one atom. Beside defects, such electrons came out up to 1 eV deeper than in HSE06, so it may really be free. In this small cell the electron is on the verge of spreading out, so these numbers are for the lowest-energy structure in which it stayed localised. The true polaron may be a little wider, with a slightly different energy, and its level's depth is less certain than usual.", "19% of its orbital is on one Cu, with 38% in all on two more Cu nearby. The first Cu's 2 bonds to O, of 1.80 Å, lengthen by 0.12 Å. The angle between those two bonds closes from 179° to 136°. Of the atoms that hold it, two Cu close from 3.87 to 2.61 Å.", "These energies already include pydefect's correction for the cell's small size, mostly for the ions' polarisation beyond it. It lowers the electron's energy by 0.28 eV and deepens its level by 0.56 eV, but those parts depend on the supercell, and only the totals belong to the crystal. The correction uses a high-frequency permittivity of 4.2 to 4.8 by axis, and a static permittivity of 8.3 to 14.2 by axis.", "Starting from a distortion around La didn't leave the electron there in PBEsol. Much of the conduction-band bottom lies on La, whose 4f levels r²SCAN puts too low, so the result is less certain than usual.", "Hopping barrier: not settled, since hops are searched for in PBEsol, which doesn't hold the electron in this state."]}, "run_times": {"this_property": ["Our DFT code, r²SCAN single point (4 atoms, 196 k-points): 6 s on 4 vCPUs (AMD EPYC).", "Our DFT code, r²SCAN DFPT Γ-point phonons, permittivity and Born charges with their ground state (4 atoms, 196 k-points, further k-points of its own for the field's response): 22 s on 4 vCPUs (AMD EPYC).", "pydefect, finite-size charge corrections: 2 s on 4 vCPUs (AMD EPYC)."]}}